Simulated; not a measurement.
{"material": "amorphous Al₆₄Si₂₉La₇ oxynitride with 22% N", "family": "silicate glasses and oxynitrides", "design": {"base": "Al", "second": "Si", "second_percent": 29, "third": "La", "third_percent": 7, "fourth": null, "fourth_percent": 0, "nitrogen": 22}, "nominal_atomic_percent": {"Al": 25.79, "La": 2.82, "N": 13.14, "O": 46.57, "Si": 11.68}, "method": "One cell of this glass, which learned potentials quenched from the melt and DFT then relaxed. One cell's values scatter about the glass's. Springs kept the hot anions from pairing. So fast a quench leaves more disorder than a real glass has, and the composition may really crystallise or unmix. VASP then calculated the cells in r²SCAN+rVV10 at one k-point, without spin. A cell counts as relaxed if no force is over 0.15 eV/Å. A learned potential proposes how the ions follow a strain or a field, and directions in which it slides are pinned. That can leave one cell's modulus a fifth too high. The moduli are Voigt's averages, an upper bound. Neighbours are counted within 1.32 times the cation's usual distance to its three nearest anions, and their means are over the cations. The mean bond length averages each kind of bond's median. The formation energy is from the elements' crystals and molecules, whose runs had their own cutoff and k-meshes, with no correction. ε∞ and the Born charges are plain r²SCAN's. The spectrum is VASP's r²SCAN+U, with a U of 3 eV on La's 4f shell, in Dudarev's form. It is of independent electrons on a 2×2×2 mesh, with the empty bands raised by HSE06's shift from r²SCAN+U's levels. Tauc's line is fitted where α is 30,000 to 200,000 per cm, and no gap is given where it ends well below the cells' lowest transitions. The index is at 633 nm, from ε∞ in a finite field, with that spectrum's dispersion.", "check_against_measurements": {"summary": "Against measurements on dense films and bulk glasses of oxides and oxynitrides, this method's mean error, and its root-mean-square error in a change, were: density 1% low and 5% (45 cases); Young's modulus 18% low and 21% (29 cases); index 1% high and 3% (34 cases); dielectric constant κ 3% low and 37% (76 cases); Tauc gap 13% low and 23% (31 cases, and 1 with no value). Over amorphous materials of all sorts, they were 1% high and 2% for 50 bond lengths, and 1% high and 13% for 53 coordination numbers. No formation energy or thermal conductivity was compared. Those cases had no U on La, so the Tauc gap and the index with it haven't been compared with measurements.", "properties": {"density": {"bar": "met", "least_change_taken_as_resolved": "12%"}, "Young's modulus": {"bar": "missed, with an error in a change of 21% (23% among films), against a bar of 11% and 64% for predicting no change", "least_change_taken_as_resolved": "26%"}, "refractive index": {"bar": "missed, with an error in a change of 4.1% among films, against a bar of 3.5% and 19% for predicting no change", "least_change_taken_as_resolved": "7%"}, "dielectric constant κ": {"bar": "missed, with an error in a change of 37% (45% among films), against a bar of 15% and 90% for predicting no change", "least_change_taken_as_resolved": "57%"}, "Tauc gap": {"bar": "missed, with an error in a change of 23%, against a bar of 9% and 39% for predicting no change", "least_change_taken_as_resolved": "26%"}, "mean bond length": {"bar": "missed, with an error in a change of 2.7% among films, against a bar of 2% and 22% for predicting no change", "least_change_taken_as_resolved": "4%"}, "mean coordination number": {"bar": "missed, with an error in a change of 13% (15% among films), against a bar of 10% and 69% for predicting no change", "least_change_taken_as_resolved": "17%"}}}, "atoms_in_the_cell": {"Al": 26, "La": 3, "N": 13, "O": 46, "Si": 11}, "density_g_per_cm3": 3.482, "youngs_modulus_gpa": 144.131, "mean_coordination": 4.55, "mean_bond_length_angstrom": 1.878, "formation_energy_ev_per_atom": -2.736, "static_dielectric_constant": 10.263, "refractive_index": 1.797, "tauc_gap_ev": 5.154, "bulk_modulus_gpa": 109.279, "shear_modulus_gpa": 56.293, "electronic_dielectric_constant": 3.164, "hse06_gap_between_levels_at_gamma_ev": 4.406, "failures": [], "structure_from_the_learned_potential": {"cubic_cell_side_angstrom": 10.385, "positions_angstrom": {"Al": [[3.966, 0.924, 9.669], [6.205, 5.771, 3.724], [4.079, 5.312, 5.238], [5.911, 2.558, 3.036], [9.224, 2.682, 9.781], [0.416, 6.724, 2.531], [2.317, 0.997, 7.169], [6.261, 7.827, 9.74], [1.416, 1.425, 9.924], [10.314, 2.823, 2.433], [9.701, 0.259, 7.707], [8.071, 2.917, 6.75], [9.025, 7.566, 4.411], [6.306, 1.572, 8.753], [0.7, 4.771, 4.85], [5.333, 9.297, 7.321], [10.213, 1.529, 5.008], [4.412, 3.354, 0.694], [7.254, 5.992, 6.631], [7.718, 8.051, 1.742], [1.467, 4.403, 0.487], [7.052, 0.785, 5.571], [7.961, 0.956, 1.027], [10.169, 9.684, 0.207], [3.189, 4.451, 2.754], [9.534, 6.592, 10.384]], "La": [[2.637, 1.149, 2.547], [4.253, 5.1, 8.655], [2.629, 8.126, 0.272]], "N": [[7.636, 6.763, 0.203], [4.253, 2.924, 2.465], [6.445, 2.079, 7.013], [2.118, 7.43, 2.541], [0.725, 0.346, 6.308], [8.356, 7.358, 6.115], [1.711, 7.903, 5.493], [8.407, 2.023, 5.036], [6.789, 7.619, 3.445], [6.424, 1.123, 1.905], [6.954, 4.076, 3.393], [6.67, 8.29, 8.029], [9.486, 2.638, 7.821]], "O": [[8.64, 9.703, 1.083], [4.146, 7.881, 4.534], [4.601, 7.186, 9.667], [6.261, 8.882, 0.883], [0.576, 3.027, 10.153], [8.406, 4.207, 10.084], [4.923, 9.66, 3.067], [2.505, 0.361, 8.816], [9.83, 9.171, 4.565], [7.75, 1.487, 9.691], [5.979, 9.58, 5.504], [0.6, 3.05, 5.583], [0.233, 5.621, 1.111], [6.773, 5.334, 8.285], [8.153, 4.471, 5.872], [9.17, 2.174, 1.295], [9.69, 3.952, 3.665], [3.459, 6.209, 6.677], [5.879, 5.897, 5.519], [5.77, 4.608, 0.196], [1.654, 7.416, 8.065], [9.216, 7.522, 2.531], [0.244, 8.007, 0.164], [2.927, 2.112, 0.246], [10.221, 0.67, 9.367], [1.825, 5.237, 9.249], [3.833, 1.224, 6.38], [4.404, 3.799, 6.176], [8.175, 10.258, 6.693], [3.228, 4.781, 0.855], [0.437, 1.443, 3.401], [1.295, 0.057, 0.843], [3.678, 8.831, 7.205], [4.501, 5.48, 3.464], [5.679, 1.762, 4.658], [1.854, 2.602, 7.823], [9.743, 6.125, 8.725], [10.361, 6.263, 4.24], [2.109, 9.745, 4.068], [1.514, 3.567, 2.183], [2.41, 4.798, 4.414], [5.266, 0.143, 8.636], [0.742, 4.973, 6.896], [9.417, 8.956, 8.244], [4.126, 10.252, 0.744], [4.998, 2.45, 9.557]], "Si": [[0.837, 6.004, 8.217], [2.699, 7.641, 6.813], [0.891, 9.384, 5.209], [8.226, 3.655, 4.354], [5.572, 8.612, 4.164], [2.603, 8.107, 3.981], [4.979, 2.314, 6.065], [7.162, 5.174, 9.953], [0.544, 3.299, 7.211], [8.165, 8.575, 7.266], [5.505, 10.143, 1.625]]}}, "structure_relaxed_by_dft": {"cubic_cell_side_angstrom": 10.38, "positions_angstrom": {"Al": [[3.96, 0.919, 9.665], [6.202, 5.777, 3.715], [4.078, 5.306, 5.231], [5.912, 2.557, 3.032], [9.225, 2.666, 9.779], [0.413, 6.721, 2.527], [2.318, 0.993, 7.17], [6.256, 7.818, 9.74], [1.416, 1.429, 9.924], [10.316, 2.827, 2.424], [9.692, 0.285, 7.708], [8.058, 2.927, 6.746], [9.05, 7.562, 4.419], [6.299, 1.57, 8.751], [0.709, 4.762, 4.848], [5.338, 9.283, 7.327], [10.204, 1.534, 5.002], [4.413, 3.349, 0.696], [7.254, 5.994, 6.626], [7.707, 8.039, 1.747], [1.469, 4.404, 0.486], [7.052, 0.784, 5.57], [7.961, 0.949, 1.025], [10.166, 9.671, 0.195], [3.191, 4.452, 2.75], [9.521, 6.578, 0.006]], "La": [[2.64, 1.144, 2.543], [4.248, 5.085, 8.645], [2.63, 8.111, 0.27]], "N": [[7.626, 6.75, 0.211], [4.253, 2.924, 2.471], [6.438, 2.077, 7.009], [2.111, 7.435, 2.542], [0.723, 0.357, 6.31], [8.365, 7.357, 6.114], [1.7, 7.904, 5.496], [8.397, 2.031, 5.031], [6.765, 7.624, 3.432], [6.427, 1.112, 1.917], [6.951, 4.082, 3.381], [6.68, 8.287, 8.035], [9.482, 2.62, 7.81]], "O": [[8.635, 9.687, 1.078], [4.135, 7.877, 4.548], [4.596, 7.181, 9.655], [6.256, 8.875, 0.878], [0.578, 3.031, 10.148], [8.402, 4.194, 10.072], [4.9, 9.656, 3.065], [2.498, 0.361, 8.814], [9.833, 9.179, 4.547], [7.746, 1.481, 9.685], [5.976, 9.574, 5.506], [0.604, 3.047, 5.586], [0.226, 5.61, 1.113], [6.766, 5.327, 8.28], [8.152, 4.476, 5.865], [9.168, 2.17, 1.294], [9.695, 3.948, 3.665], [3.449, 6.199, 6.67], [5.878, 5.897, 5.514], [5.762, 4.6, 0.192], [1.65, 7.426, 8.063], [9.199, 7.502, 2.539], [0.243, 7.99, 0.172], [2.931, 2.109, 0.246], [10.21, 0.687, 9.374], [1.818, 5.247, 9.248], [3.821, 1.226, 6.359], [4.406, 3.799, 6.172], [8.18, 10.258, 6.683], [3.23, 4.774, 0.84], [0.441, 1.449, 3.401], [1.294, 0.051, 0.835], [3.685, 8.825, 7.197], [4.5, 5.483, 3.454], [5.686, 1.76, 4.657], [1.855, 2.601, 7.827], [9.726, 6.132, 8.721], [10.37, 6.256, 4.241], [2.12, 9.748, 4.079], [1.519, 3.578, 2.179], [2.42, 4.791, 4.418], [5.258, 0.143, 8.632], [0.74, 4.975, 6.897], [9.423, 8.972, 8.251], [4.123, 10.243, 0.742], [4.989, 2.455, 9.541]], "Si": [[0.827, 6.014, 8.215], [2.699, 7.637, 6.809], [0.889, 9.391, 5.215], [8.223, 3.661, 4.34], [5.557, 8.609, 4.165], [2.598, 8.104, 3.986], [4.98, 2.311, 6.065], [7.158, 5.164, 9.947], [0.545, 3.299, 7.212], [8.172, 8.569, 7.269], [5.503, 10.133, 1.627]]}}, "run_times": ["melt and quench on the learned potential PET-MAD-S 1.6 (with VASP's single points, to correct its pressure), 6 runs (97 to 104 atoms): 11,519 to 12,639 s each on 4 vCPUs (AMD EPYC).", "r²SCAN+rVV10 relaxation in VASP, 6 runs (97 to 104 atoms): 310 to 1,273 s each on 16 vCPUs (AMD EPYC).", "r²SCAN response to a field in VASP, 4 runs (97 to 102 atoms): 1,048 to 1,841 s each on 16 vCPUs (AMD EPYC, Intel Xeon).", "r²SCAN+rVV10 force constants in VASP, 4 runs (97 to 102 atoms): 407 to 602 s each on 16 vCPUs (AMD EPYC, Intel Xeon).", "r²SCAN+rVV10 elastic constants in VASP, 6 runs (97 to 104 atoms): 646 to 1,109 s each on 16 vCPUs (AMD EPYC).", "HSE06 levels in VASP, 4 runs (97 to 102 atoms): 155 to 259 s each on 16 vCPUs (AMD EPYC).", "r²SCAN+U levels in VASP, 4 runs (97 to 102 atoms): 115 to 206 s each on 4 vCPUs (AMD EPYC, Intel Xeon).", "r²SCAN+U optical spectrum in VASP, 4 runs (97 to 102 atoms): 546 to 789 s each on 16 vCPUs (AMD EPYC, Intel Xeon)."]}